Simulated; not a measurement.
{"formula": "HoPdIn", "space_group": "P-62m", "property": "optical response and colour of a metal", "method": {"name": "r²SCAN", "program": "our DFT code", "known_error": "In our tests on 21 metals, its reflectance near 633 nm missed the measured one by 4 percentage points in the median, but by 19 to 28 in copper, TiN and AuAl₂, and in an earlier test by 38 in VN."}, "notes": ["The spectrum is that of independent particles, without local fields or spin–orbit coupling. The free electrons' damping isn't calculated, but taken as 0.1 eV. The transitions between bands are smeared by 0.1 eV, and their lifetimes, which would smooth peaks and dips, are left out.", "A reflectance is a flat surface's at normal incidence, and the colour is that of its mirror reflection in daylight. They and ε are means over polarisations. The film is free-standing and has that mean ε, and the sunlight is AM1.5G. The sphere is far smaller than the wavelength, and a value for a range is a mean over photon energy. The dip is the lowest clear local minimum from 390 to 750 nm, and its place is only rough.", "The lowest plasmon is taken as the first energy at which ε₁ rises through zero with an ε₂ under 2, or under 5 if that zero is sharp. The strongest peak of energy loss can lie far higher. Over 8 eV ε₁ often grazes zero, so the plasmon can be many eV wide, and another zero could have counted. Its energy hasn't been tested against measurement."], "caution": "The crystal's structure or ground state is in some doubt; see the notes after the results.", "structure": {"cell": {"a": 7.667, "c": 3.776}, "sites": [["Ho", "3f", 0.4072, 0, 0], ["Pd", "1a", 0, 0, 0], ["Pd", "2d", "1/3", "2/3", 0.5], ["In", "3g", 0.7393, 0, 0.5]], "relaxed_in": "r²SCAN", "starting_structure": "a calculated one from the Materials Project"}, "values": {"unscreened_plasma_energy_of_free_electrons_eV": 3.87, "least_unscreened_plasma_energy_over_polarisations_eV": 3.03, "polarisation_of_plasmon_and_onset": "along c", "lowest_plasmon_eV": 12.28, "interband_onset_eV": null, "reflectance_percent": {"450 nm": 50, "550 nm": 47, "633 nm": 49, "650 nm": 51}, "permittivity_at_633_nm": {"ε1": 0.0, "ε2": 15}, "dip_in_reflectance": {"wavelength_nm": 570, "reflectance_percent": 46}, "interband_ε2": {"0.5 eV": 32, "0.75 eV": 27, "1 eV": 28, "1.25 eV": 31, "1.5 eV": 18, "2 eV": 15, "3 eV": 11, "5 eV": 7.4}, "colour_CIELAB": {"L*": 75, "a*": -2, "b*": -2, "C*": 3}, "sunlight_absorbed_by_an_opaque_piece_percent": 44, "daylight_through_a_10_nm_film_percent": 27, "width_of_hyperbolic_range_eV": 0.0, "absorption_of_a_small_sphere_in_water_um2_per_um3": {"400 to 700 nm": 17, "700 to 1350 nm": 6.5}, "mean_interband_ε2_from_800_to_2500_nm": 27}, "ground_state": {"method": "r²SCAN", "program": "our DFT code", "energy_above_hull_meV_per_atom": 0, "magnetic_order_without_4f_moments": "none"}, "notes_on_the_results": {"notes": ["Our DFT code found the electrons' ground state again for the spectrum, with its own PAW datasets, at the structure that an earlier build had relaxed. The spectrum's ε₁ includes, at each photon energy, the part from the empty bands above those that are summed, and from the atoms' cores where their datasets allow that.", "The free electrons' plasma energy is 3.87 eV (3.0 across c and 5.1 along c). The plasmon is given for light polarised along c, where the crystal conducts best. That polarisation's ε₁ first rises through zero at 1.60 eV, but with an ε₂ of 15 that is too damped to count as a plasmon. The lowest zero that is sharp, or has little loss, is the plasmon at 12.28 eV.", "Up to 8 eV, the mean ε₂ of the transitions between bands has a local peak of 20 at 2.4 eV. For light polarised along c, the ε₂ of the transitions between bands is already over 1 at 0.3 eV, the lowest energy that is looked at, so no onset is given. A clear window, in which it stays under 1 just above the plasmon, is looked for only where the plasmon lies under 5 eV.", "At 633 nm, by axis, ε is 0.89 + 15i across c and −1.8 + 16i along c. Depending on the polarisation, it reflects 47% across c and 53% along c, a contrast of 5 points by the unrounded values.", "The absorption of a small sphere of it in water has no strong, clear peak between 0.5 and 5 eV, but rises to 73 μm² per μm³ by 5 eV. The sphere's plasmon needs ε₁ near −3.5 and a small ε₂.", "From 0.64 eV to 1.16 eV, ε₁ is negative for one polarisation and positive for another, and that is the widest of several such stretches. But to count as hyperbolic it has to be larger in size than ε₂ in both, and no such range is 0.05 eV wide. Within that stretch it comes nearest at 0.76 eV, where ε is 8.1 + 39i across c and −35 + 16i along c.", "The 4f electrons of Ho are held in the core, so their absorption is missing.", "The remaining notes are on the crystal's structure and ground state.", "Learned potentials relaxed some other structures of this formula and put them higher, and DFT didn't calculate them, so one may still be lower.", "Ho is calculated as trivalent, with its 4f electrons held in the core, so their moment and levels are left out. For the structure and ground state, its PAW file is pslibrary's, regenerated with an added f projector that was set by agreement with VASP."]}, "run_times": {"this_property": ["Our DFT code, r²SCAN single point with independent-particle optics (9 atoms, 432 k-points, 88 empty bands, k·p interpolation between the k-points): 30 s on 16 vCPUs (Intel Xeon)."]}}